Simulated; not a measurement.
{"formula": "LuNi2B2C", "space_group": "I4/mmm", "property": "relaxed structure and ground state", "method": {"name": "PBE0", "program": "dft", "in_general": "The crystal is relaxed with density functional theory in a plane-wave PAW code, using PBE0, a hybrid functional with a quarter of exact exchange, with spin. DFT starts from a learned potential's guess (PET-MAD or PET-OMat) where that lies near the starting structure, and from the starting structure too where the guess goes far. A few collinear magnetic orders are tried wherever a moment survives, and the relaxation keeps the starting symmetry unless such an order lowers it. All this is at 0 K, for perfectly ordered crystals, without zero-point energy, spin–orbit coupling, a Hubbard U or long-range dispersion forces. Here r²SCAN relaxes each crystal first and searches its magnetic orders. PBE0 then relaxes it again on a coarser k-mesh, and its energy is corrected to the usual mesh by the change that r²SCAN shows between the two. In HSE06, where we tested it, that leaves an error of about 2 meV per atom in an insulator, and up to 20 in a metal. Where both functionals give a crystal no moments and a gap of over 0.15 eV, and r²SCAN shows that the coarser mesh displaces its structure, that is corrected in the same way.", "caveats": ["Elemental Ni's magnetic order and energy are in doubt, since its d orbitals have several states. In our tests in HSE06, a ferromagnet of lower symmetry lay 0.05 eV per atom below the cubic one that was compared."]}, "notes": ["PBE0 began from r²SCAN's result, and ran on a coarser k-mesh. Its energy is corrected to the usual mesh by the change that r²SCAN shows between the two, which in a metal leaves it uncertain by 5 to 20 meV per atom.", "Elemental Ni's magnetic order and energy are in doubt, since its d orbitals have several states. In our tests in HSE06, a ferromagnet of lower symmetry lay 0.05 eV per atom below the cubic one that was compared."], "structure": {"cell": {"a": 3.471, "c": 10.333}, "sites": [["Lu", "2a", 0, 0, 0], ["Ni", "4d", 0, 0.5, 0.25], ["B", "4e", 0, 0, 0.3563], ["C", "2b", 0, 0, 0.5]], "relaxed_in": "PBE0", "starting_structure": "a calculated one from the Materials Project", "before_relaxation": {"space_group": "I4/mmm", "cell": {"a": 3.466, "c": 10.546}, "sites": [["Lu", "2a", 0, 0, 0], ["Ni", "4d", 0, 0.5, 0.25], ["B", "4e", 0, 0, 0.359], ["C", "2b", 0, 0, 0.5]]}}, "values": {"volume_Å3_per_atom": 10.37, "density_g_per_cm3": 8.7, "formation_energy_eV_per_atom": -0.461, "band_gap_eV": 0.0, "magnetic_order": "none"}, "notes_on_the_results": {"notes": ["Relaxed LuNi₂B₂C: space group I4/mmm, 6 atoms in the primitive cell, 10.37 Å³ per atom, 8.70 g/cm³", "Neighbours: Lu has 4 C at 2.45 Å, 8 B at 2.87 Å, 8 Ni at 3.11 Å and 4 Lu at 3.47 Å. Ni has 4 B at 2.05 Å, 4 Ni at 2.45 Å and 4 Lu at 3.11 Å [NiB₄ tetrahedron, angles 107 to 115°]. B has 1 C at 1.49 Å and 4 Ni at 2.05 Å. C has 2 B at 1.49 Å (180° apart) and 4 Lu at 2.45 Å.", "Formation energy: −0.461 eV per atom, from hcp Lu (space group P6_3/mmc, ferromagnetic in the lowest state that our search found in PBE0, unlike the real metal), fcc Ni (space group Fm-3m, antiferromagnetic in the lowest state that our search found in PBE0, unlike the real metal), α-rhombohedral B (space group R-3m) and graphite (space group P6_3/mmc).", "Magnetism: no moments. No lower state with moments came from a search in r²SCAN, or from a start with high spins in PBE0.", "r²SCAN had relaxed the crystal to 10.40 Å³ per atom.", "Band gap (PBE0): none, so it is a metal."]}, "run_times": {"this_calculation": ["r²SCAN single point, 13 runs: from 4 s (6 atoms, 243 k-points) to 58 s (6 atoms, 512 k-points, spin-polarised, light settings) on 4 vCPUs, summing to 5.8 min.", "r²SCAN relaxation (6 atoms, 800 k-points, 5 steps): 32 s on 4 vCPUs (AMD EPYC).", "r²SCAN relaxation (6 atoms, 1,600 k-points, 5 steps): 10 s on 16 vCPUs (AMD EPYC).", "PBE0 single point, 3 runs (6 atoms, 243 k-points): from 22 s to 70 s (spin-polarised) on 16 vCPUs (AMD EPYC), summing to 2.7 min.", "PBE0 relaxation (6 atoms, 243 k-points, 8 steps): 4.0 min on 16 vCPUs (AMD EPYC).", "Together these used 2.3 vCPU-hours."]}}